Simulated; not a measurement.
{"formula": "Na2Be4(B2O5)(BO3)2", "space_group": "P1", "property": "relaxed structure and ground state", "method": {"name": "revPBE+D3", "program": "dft", "in_general": "The crystal is relaxed with density functional theory in a plane-wave PAW code, using revPBE+D3, with spin. That is revPBE, a GGA functional, with the D3(BJ) correction for dispersion forces. DFT starts from a learned potential's guess (PET-MAD or PET-OMat) where that lies near the starting structure, and from the starting structure too where the guess goes far. A few collinear magnetic orders are tried wherever a moment survives, and the relaxation keeps the starting symmetry unless such an order lowers it. All this is at 0 K, for perfectly ordered crystals, without zero-point energy, spin–orbit coupling or a Hubbard U."}, "structure": {"cell": {"a": 8.896, "b": 12.674, "c": 15.327, "alpha": 89.95, "beta": 90, "gamma": 69.32}, "sites": [["Na", "1a", 0, 0, 0], ["Na", "1a", 0.0114, 0.5095, 0.6601], ["Na", "1a", 0.0119, 0.4548, 0.1965], ["Na", "1a", 0.0202, 0.9715, 0.5263], ["Na", "1a", 0.109, 0.5568, 0.8945], ["Na", "1a", 0.1138, 0.9987, 0.7584], ["Na", "1a", 0.1196, 0.4853, 0.4288], ["Na", "1a", 0.1696, 0.9347, 0.2904], ["Na", "1a", 0.4706, 0.0404, 0.7889], ["Na", "1a", 0.5216, 0.5011, 0.9297], ["Na", "1a", 0.5194, 0.985, 0.2579], ["Na", "1a", 0.5192, 0.4356, 0.3961], ["Na", "1a", 0.6145, 0.0125, 0.0313], ["Na", "1a", 0.6269, 0.5232, 0.6925], ["Na", "1a", 0.6339, 0.9875, 0.5084], ["Na", "1a", 0.6428, 0.4601, 0.1569], ["Be", "1a", 0.0245, 0.8114, 0.8796], ["Be", "1a", 0.0289, 0.2801, 0.0539], ["Be", "1a", 0.0371, 0.2902, 0.5442], ["Be", "1a", 0.055, 0.756, 0.386], ["Be", "1a", 0.0907, 0.2056, 0.8821], ["Be", "1a", 0.0933, 0.7055, 0.048], ["Be", "1a", 0.1002, 0.1678, 0.3903], ["Be", "1a", 0.1029, 0.6755, 0.555], ["Be", "1a", 0.2804, 0.3162, 0.7978], ["Be", "1a", 0.292, 0.7943, 0.63], ["Be", "1a", 0.3019, 0.2714, 0.3016], ["Be", "1a", 0.304, 0.7895, 0.1389], ["Be", "1a", 0.3262, 0.1976, 0.638], ["Be", "1a", 0.3249, 0.7171, 0.8019], ["Be", "1a", 0.327, 0.1962, 0.1302], ["Be", "1a", 0.3516, 0.6671, 0.2946], ["Be", "1a", 0.5272, 0.2986, 0.0552], ["Be", "1a", 0.5308, 0.8059, 0.8906], ["Be", "1a", 0.5395, 0.271, 0.5482], ["Be", "1a", 0.542, 0.7721, 0.3824], ["Be", "1a", 0.582, 0.2081, 0.8884], ["Be", "1a", 0.597, 0.6875, 0.0453], ["Be", "1a", 0.6022, 0.6952, 0.5539], ["Be", "1a", 0.6111, 0.1627, 0.3807], ["Be", "1a", 0.7839, 0.3097, 0.805], ["Be", "1a", 0.7975, 0.7798, 0.1409], ["Be", "1a", 0.7992, 0.8025, 0.6313], ["Be", "1a", 0.8099, 0.2682, 0.2992], ["Be", "1a", 0.8191, 0.7142, 0.798], ["Be", "1a", 0.8281, 0.1819, 0.1315], ["Be", "1a", 0.8288, 0.207, 0.6405], ["Be", "1a", 0.846, 0.6716, 0.3062], ["B", "1a", 0.054, 0.256, 0.7167], ["B", "1a", 0.063, 0.7418, 0.7178], ["B", "1a", 0.0723, 0.2108, 0.2184], ["B", "1a", 0.0741, 0.7255, 0.2174], ["B", "1a", 0.2944, 0.2666, 0.9673], ["B", "1a", 0.2978, 0.5005, 0.0846], ["B", "1a", 0.3021, 0.7641, 0.969], ["B", "1a", 0.3093, 1.0048, 0.9322], ["B", "1a", 0.3128, 0.475, 0.2515], ["B", "1a", 0.312, 0.9916, 0.1018], ["B", "1a", 0.3252, 0.9929, 0.6008], ["B", "1a", 0.3236, 0.2205, 0.4672], ["B", "1a", 0.3264, 0.7211, 0.4679], ["B", "1a", 0.3322, 0.9724, 0.4323], ["B", "1a", 0.3351, 0.5076, 0.7548], ["B", "1a", 0.3443, 0.4767, 0.5852], ["B", "1a", 0.555, 0.7646, 0.7175], ["B", "1a", 0.558, 0.2498, 0.7192], ["B", "1a", 0.5674, 0.2237, 0.2169], ["B", "1a", 0.5813, 0.7099, 0.2162], ["B", "1a", 0.7906, 0.0106, 0.8437], ["B", "1a", 0.8035, 0.2522, 0.9684], ["B", "1a", 0.8068, 0.7577, 0.9683], ["B", "1a", 0.8105, 0.4898, 0.5107], ["B", "1a", 0.8121, 0.2359, 0.4672], ["B", "1a", 0.8139, 1.0042, 0.6761], ["B", "1a", 0.8154, 0.4716, 0.3456], ["B", "1a", 0.8163, 0.7385, 0.467], ["B", "1a", 0.8247, 0.9802, 0.1769], ["B", "1a", 0.8306, 0.5071, 0.8422], ["B", "1a", 0.8361, 0.4875, 0.0101], ["B", "1a", 0.8581, 0.9643, 0.3458], ["O", "1a", -0.0047, 0.729, 0.1396], ["O", "1a", 0.0063, 0.1912, 0.2954], ["O", "1a", 0.0067, 0.7074, 0.2947], ["O", "1a", 0.1778, 0.0369, 0.4122], ["O", "1a", 0.1948, 0.5443, 0.5597], ["O", "1a", 0.2008, 0.27, 0.716], ["O", "1a", 0.1993, 0.5768, 0.0282], ["O", "1a", 0.2041, 0.7636, 0.7166], ["O", "1a", 0.2094, 0.0767, 0.873], ["O", "1a", 0.2089, 0.2398, 0.2177], ["O", "1a", 0.2097, 0.2835, 0.89], ["O", "1a", 0.2212, 0.2573, 0.0447], ["O", "1a", 0.22, 0.7422, 0.22], ["O", "1a", 0.2204, 0.7759, 0.8904], ["O", "1a", 0.2195, 0.7759, 0.0466], ["O", "1a", 0.2347, 0.7415, 0.5435], ["O", "1a", 0.2372, 0.241, 0.5438], ["O", "1a", 0.239, 0.4905, 0.169], ["O", "1a", 0.241, 0.227, 0.3897], ["O", "1a", 0.2398, 0.9276, 0.6264], ["O", "1a", 0.2446, 0.4479, 0.7847], ["O", "1a", 0.2501, 0.998, 0.0163], ["O", "1a", 0.2555, 0.7062, 0.3907], ["O", "1a", 0.2825, 0.4018, 0.309], ["O", "1a", 0.2906, 0.9161, 0.1589], ["O", "1a", 0.356, 0.0675, 0.6551], ["O", "1a", 0.3738, 0.5828, 0.8066], ["O", "1a", 0.3899, 0.0628, 0.1253], ["O", "1a", 0.3917, 0.9789, 0.5161], ["O", "1a", 0.3992, 0.489, 0.6699], ["O", "1a", 0.4071, 0.5356, 0.2743], ["O", "1a", 0.4338, 0.9035, 0.3721], ["O", "1a", 0.4442, 0.4001, 0.5299], ["O", "1a", 0.45, 0.432, 0.0618], ["O", "1a", 0.4553, 0.254, 0.9689], ["O", "1a", 0.4618, 0.9374, 0.9104], ["O", "1a", 0.4659, 0.7386, 0.9663], ["O", "1a", 0.4737, 0.7681, 0.795], ["O", "1a", 0.4797, 0.2444, 0.7967], ["O", "1a", 0.4822, 0.7186, 0.4688], ["O", "1a", 0.4833, 0.236, 0.1402], ["O", "1a", 0.4886, 0.1966, 0.468], ["O", "1a", 0.4926, 0.2285, 0.6423], ["O", "1a", 0.4909, 0.738, 0.6419], ["O", "1a", 0.5006, 0.199, 0.2921], ["O", "1a", 0.5006, 0.7108, 0.139], ["O", "1a", 0.5074, 0.7072, 0.2947], ["O", "1a", 0.6844, 0.5563, 0.0313], ["O", "1a", 0.6822, 0.0761, 0.9023], ["O", "1a", 0.6981, 0.2739, 0.7186], ["O", "1a", 0.6996, 0.782, 0.7168], ["O", "1a", 0.715, 0.2364, 0.2173], ["O", "1a", 0.7149, 0.2711, 0.8928], ["O", "1a", 0.7135, 0.0315, 0.3791], ["O", "1a", 0.7183, 0.5677, 0.5678], ["O", "1a", 0.7262, 0.2563, 0.047], ["O", "1a", 0.7253, 0.769, 0.5422], ["O", "1a", 0.7302, 0.2394, 0.3891], ["O", "1a", 0.7278, 0.7615, 0.8904], ["O", "1a", 0.7345, 0.2372, 0.545], ["O", "1a", 0.7296, 0.7545, 0.0456], ["O", "1a", 0.7363, 0.7103, 0.2161], ["O", "1a", 0.737, 0.0123, 0.7574], ["O", "1a", 0.7378, 0.7437, 0.3887], ["O", "1a", 0.7376, 0.9124, 0.1603], ["O", "1a", 0.7457, 0.477, 0.4287], ["O", "1a", 0.7462, 0.4414, 0.8162], ["O", "1a", 0.7931, 0.398, 0.2861], ["O", "1a", 0.8058, 0.9255, 0.6179], ["O", "1a", 0.84, 0.0543, 0.1156], ["O", "1a", 0.8576, 0.582, 0.7855], ["O", "1a", 0.8947, 0.0746, 0.6563], ["O", "1a", 0.8978, 0.4973, 0.9266], ["O", "1a", 0.9009, 0.5393, 0.3251], ["O", "1a", 0.8985, 0.976, 0.2582], ["O", "1a", 0.926, 0.4097, 0.0685], ["O", "1a", 0.9443, 0.944, 0.8662], ["O", "1a", 0.9647, 0.423, 0.5311], ["O", "1a", 0.9617, 0.7597, 0.9675], ["O", "1a", 0.9674, 0.2287, 0.9671], ["O", "1a", 0.9699, 0.2276, 0.467], ["O", "1a", 0.9749, 0.8895, 0.3957], ["O", "1a", 0.9765, 0.2559, 0.6392], ["O", "1a", 0.9816, 0.2433, 0.7939], ["O", "1a", 0.9826, 0.7024, 0.4686], ["O", "1a", 0.9874, 0.7421, 0.7964], ["O", "1a", 0.9936, 0.7188, 0.643], ["O", "1a", 0.9983, 0.2072, 0.1398]], "relaxed_in": "revPBE+D3", "starting_structure": "a measured one from the Crystallography Open Database", "before_relaxation": {"space_group": "P1", "cell": {"a": 8.844, "b": 12.735, "c": 15.25, "alpha": 89.93, "beta": 89.99, "gamma": 69.72}, "sites": [["Na", "1a", 0, 0, 0], ["Na", "1a", 0.0025, 0.5098, 0.6592], ["Na", "1a", 0.0174, 0.4469, 0.1992], ["Na", "1a", 0.0224, 0.9625, 0.5289], ["Na", "1a", 0.1113, 0.5504, 0.8976], ["Na", "1a", 0.1203, 0.9934, 0.7582], ["Na", "1a", 0.124, 0.4772, 0.4324], ["Na", "1a", 0.1764, 0.9208, 0.2933], ["Na", "1a", 0.472, 0.0388, 0.7917], ["Na", "1a", 0.5167, 0.4963, 0.934], ["Na", "1a", 0.5195, 0.9737, 0.256], ["Na", "1a", 0.5231, 0.4264, 0.3996], ["Na", "1a", 0.6191, 0.0129, 0.0351], ["Na", "1a", 0.6266, 0.5157, 0.694], ["Na", "1a", 0.6404, 0.9753, 0.5073], ["Na", "1a", 0.6527, 0.4481, 0.1559], ["Be", "1a", 0.0294, 0.8028, 0.8827], ["Be", "1a", 0.0321, 0.2748, 0.0568], ["Be", "1a", 0.0405, 0.2827, 0.5473], ["Be", "1a", 0.0571, 0.751, 0.3886], ["Be", "1a", 0.0942, 0.1981, 0.8851], ["Be", "1a", 0.1, 0.6957, 0.051], ["Be", "1a", 0.1042, 0.1602, 0.3929], ["Be", "1a", 0.1083, 0.6684, 0.5578], ["Be", "1a", 0.2859, 0.3081, 0.802], ["Be", "1a", 0.2971, 0.7875, 0.6321], ["Be", "1a", 0.3056, 0.2641, 0.3047], ["Be", "1a", 0.3092, 0.7814, 0.1414], ["Be", "1a", 0.3294, 0.1906, 0.6412], ["Be", "1a", 0.3289, 0.7095, 0.8042], ["Be", "1a", 0.3299, 0.1873, 0.1324], ["Be", "1a", 0.3536, 0.662, 0.2982], ["Be", "1a", 0.5298, 0.2902, 0.0581], ["Be", "1a", 0.5354, 0.7984, 0.8928], ["Be", "1a", 0.5425, 0.2648, 0.5514], ["Be", "1a", 0.5459, 0.7662, 0.3854], ["Be", "1a", 0.5873, 0.201, 0.8906], ["Be", "1a", 0.6022, 0.6788, 0.0479], ["Be", "1a", 0.6065, 0.6871, 0.557], ["Be", "1a", 0.6148, 0.1574, 0.3841], ["Be", "1a", 0.7879, 0.3041, 0.8077], ["Be", "1a", 0.8017, 0.7743, 0.1429], ["Be", "1a", 0.8032, 0.7953, 0.6339], ["Be", "1a", 0.8116, 0.2641, 0.302], ["Be", "1a", 0.8241, 0.706, 0.8007], ["Be", "1a", 0.8313, 0.1758, 0.1346], ["Be", "1a", 0.8325, 0.1986, 0.643], ["Be", "1a", 0.8495, 0.6652, 0.3087], ["B", "1a", 0.0581, 0.2491, 0.7201], ["B", "1a", 0.0668, 0.736, 0.7201], ["B", "1a", 0.0751, 0.2052, 0.2217], ["B", "1a", 0.0776, 0.719, 0.2201], ["B", "1a", 0.2983, 0.2576, 0.9704], ["B", "1a", 0.3018, 0.4925, 0.0885], ["B", "1a", 0.3069, 0.7564, 0.9718], ["B", "1a", 0.3118, 0.9954, 0.9335], ["B", "1a", 0.3141, 0.4692, 0.2566], ["B", "1a", 0.3169, 0.982, 0.1032], ["B", "1a", 0.3259, 0.9886, 0.6025], ["B", "1a", 0.3265, 0.2142, 0.4708], ["B", "1a", 0.3291, 0.7163, 0.4704], ["B", "1a", 0.3363, 0.9676, 0.4331], ["B", "1a", 0.3386, 0.4991, 0.7599], ["B", "1a", 0.3451, 0.4696, 0.5889], ["B", "1a", 0.56, 0.7553, 0.7199], ["B", "1a", 0.5625, 0.241, 0.722], ["B", "1a", 0.5708, 0.2164, 0.22], ["B", "1a", 0.585, 0.7037, 0.2192], ["B", "1a", 0.7959, 0.003, 0.8471], ["B", "1a", 0.8056, 0.2468, 0.9714], ["B", "1a", 0.8122, 0.749, 0.9709], ["B", "1a", 0.8126, 0.482, 0.5125], ["B", "1a", 0.8151, 0.2298, 0.4704], ["B", "1a", 0.8161, 0.9964, 0.678], ["B", "1a", 0.8167, 0.4661, 0.3471], ["B", "1a", 0.8209, 0.7303, 0.4698], ["B", "1a", 0.83, 0.973, 0.179], ["B", "1a", 0.8353, 0.499, 0.8435], ["B", "1a", 0.8389, 0.4804, 0.0116], ["B", "1a", 0.8614, 0.9582, 0.3486], ["O", "1a", 0, 0.7215, 0.1423], ["O", "1a", 0.0072, 0.1879, 0.2985], ["O", "1a", 0.0105, 0.701, 0.2976], ["O", "1a", 0.1843, 0.0297, 0.4107], ["O", "1a", 0.1979, 0.5389, 0.5634], ["O", "1a", 0.2043, 0.2634, 0.7195], ["O", "1a", 0.2068, 0.5687, 0.0318], ["O", "1a", 0.2081, 0.7584, 0.719], ["O", "1a", 0.2094, 0.0693, 0.8768], ["O", "1a", 0.2144, 0.2308, 0.2205], ["O", "1a", 0.2153, 0.273, 0.893], ["O", "1a", 0.2244, 0.2505, 0.0481], ["O", "1a", 0.2242, 0.735, 0.2226], ["O", "1a", 0.2254, 0.768, 0.8933], ["O", "1a", 0.2256, 0.7662, 0.0497], ["O", "1a", 0.2391, 0.735, 0.5465], ["O", "1a", 0.2398, 0.2351, 0.5467], ["O", "1a", 0.2416, 0.4859, 0.1728], ["O", "1a", 0.2447, 0.2201, 0.3927], ["O", "1a", 0.2468, 0.9201, 0.6258], ["O", "1a", 0.2545, 0.4376, 0.7924], ["O", "1a", 0.2555, 0.9848, 0.0178], ["O", "1a", 0.2571, 0.7049, 0.3931], ["O", "1a", 0.285, 0.3937, 0.311], ["O", "1a", 0.2996, 0.9064, 0.1613], ["O", "1a", 0.3532, 0.0625, 0.658], ["O", "1a", 0.3751, 0.5769, 0.8082], ["O", "1a", 0.3909, 0.0552, 0.1254], ["O", "1a", 0.3922, 0.9803, 0.5174], ["O", "1a", 0.4007, 0.4792, 0.6742], ["O", "1a", 0.4037, 0.5311, 0.2819], ["O", "1a", 0.4402, 0.8964, 0.3763], ["O", "1a", 0.4438, 0.3934, 0.5339], ["O", "1a", 0.452, 0.4222, 0.0659], ["O", "1a", 0.46, 0.2443, 0.972], ["O", "1a", 0.4625, 0.9301, 0.9092], ["O", "1a", 0.4704, 0.7326, 0.9692], ["O", "1a", 0.4804, 0.7574, 0.7976], ["O", "1a", 0.4844, 0.235, 0.7996], ["O", "1a", 0.4855, 0.713, 0.4713], ["O", "1a", 0.4882, 0.2256, 0.1429], ["O", "1a", 0.4914, 0.1917, 0.4707], ["O", "1a", 0.4961, 0.2211, 0.645], ["O", "1a", 0.4957, 0.7302, 0.6441], ["O", "1a", 0.5042, 0.1928, 0.2956], ["O", "1a", 0.5056, 0.7025, 0.1416], ["O", "1a", 0.51, 0.7018, 0.2974], ["O", "1a", 0.6881, 0.5491, 0.0326], ["O", "1a", 0.69, 0.071, 0.9044], ["O", "1a", 0.7025, 0.2645, 0.7218], ["O", "1a", 0.7059, 0.7716, 0.7191], ["O", "1a", 0.7174, 0.2304, 0.22], ["O", "1a", 0.7169, 0.267, 0.8955], ["O", "1a", 0.72, 0.0286, 0.382], ["O", "1a", 0.722, 0.5607, 0.5693], ["O", "1a", 0.7288, 0.2491, 0.05], ["O", "1a", 0.7309, 0.7604, 0.5451], ["O", "1a", 0.7321, 0.2351, 0.3921], ["O", "1a", 0.7324, 0.755, 0.8931], ["O", "1a", 0.7364, 0.2334, 0.5482], ["O", "1a", 0.7355, 0.7455, 0.0484], ["O", "1a", 0.7384, 0.7074, 0.2192], ["O", "1a", 0.7413, 0.0055, 0.7604], ["O", "1a", 0.7425, 0.7351, 0.3914], ["O", "1a", 0.745, 0.9058, 0.1601], ["O", "1a", 0.7489, 0.4701, 0.4306], ["O", "1a", 0.753, 0.4337, 0.8154], ["O", "1a", 0.7941, 0.3926, 0.2882], ["O", "1a", 0.806, 0.9188, 0.6212], ["O", "1a", 0.8453, 0.0487, 0.1197], ["O", "1a", 0.8631, 0.5754, 0.7892], ["O", "1a", 0.8957, 0.0671, 0.6572], ["O", "1a", 0.9011, 0.4884, 0.9285], ["O", "1a", 0.9014, 0.5335, 0.3259], ["O", "1a", 0.903, 0.9671, 0.2608], ["O", "1a", 0.9279, 0.4038, 0.0701], ["O", "1a", 0.9465, 0.9344, 0.8699], ["O", "1a", 0.9655, 0.4145, 0.534], ["O", "1a", 0.9684, 0.7486, 0.9699], ["O", "1a", 0.9691, 0.2234, 0.9701], ["O", "1a", 0.9747, 0.2181, 0.4702], ["O", "1a", 0.9746, 0.883, 0.3982], ["O", "1a", 0.9812, 0.247, 0.6426], ["O", "1a", 0.9853, 0.236, 0.7972], ["O", "1a", 0.9874, 0.6957, 0.471], ["O", "1a", 0.9923, 0.7348, 0.799], ["O", "1a", 0.9978, 0.714, 0.645], ["O", "1a", 0.9995, 0.2037, 0.1427]]}}, "values": {"volume_Å3_per_atom": 9.62, "density_g_per_cm3": 2.48, "formation_energy_eV_per_atom": -2.407, "band_gap_eV": 5.29, "least_direct_gap_eV": 5.29, "magnetic_order": "none"}, "measured": ["The calculation began from the structure of COD 4121298 (Journal of the American Chemical Society, 2013, doi:10.1021/ja410543w)."], "notes_on_the_results": {"notes": ["Relaxed Na₂Be₄(B₂O₅)(BO₃)₂: space group P1, 168 atoms in the primitive cell, 9.62 Å³ per atom, 2.48 g/cm³", "Neighbours: Na1 has 5 O (3 at 2.23 to 2.28 and 2 at 2.85 to 2.91 Å) [2 more O at 3.04 to 3.08 Å]. Na2 has 7 O at 2.35 to 3.03 Å and 1 Be at 2.98 Å [2 more O at 3.35 to 3.37 Å]. Na3 has 6 O (3 at 2.25 to 2.29 and 3 at 2.68 to 2.84 Å) [2 more O at 3.30 to 3.31 Å]. Na4 has 6 O at 2.36 to 2.88 Å [1 more O at 3.25 Å]. Na5 has 7 O (3 at 2.24 to 2.31 and 4 at 2.67 to 2.83 Å) [2 more O at 3.26 Å]. Na6 and Na10 have 7 O (4 at 2.32 to 2.55 and 3 at 2.87 to 3.08 Å) [more O from 3.29 Å]. Na7 has 7 O (5 at 2.32 to 2.66 and 2 at 3.11 to 3.12 Å) and 1 Be at 3.05 Å [3 more O at 3.34 to 3.39 Å]. Na8 has 8 O (6 at 2.26 to 2.58 and 2 at 3.06 to 3.12 Å) and 1 Be at 2.94 Å [1 more O at 3.35 Å]. Na9 has 6 O at 2.26 to 2.72 Å [2 more O at 3.25 to 3.33 Å]. Na11 has 6 O (3 at 2.29 to 2.37 and 3 at 2.71 to 2.91 Å) [2 more O at 3.33 to 3.39 Å]. Na12 has 5 O at 2.25 to 2.65 Å [1 more O at 2.86 Å]. Na13 has 8 O (5 at 2.29 to 2.67 and 3 at 3.04 to 3.14 Å) [1 more O at 3.32 Å]. Na14 has 7 O (3 at 2.23 to 2.24 and 4 at 2.67 to 3.02 Å) and 1 Be at 2.99 Å [1 more O at 3.31 Å]. Na15 has 5 O (3 at 2.20 to 2.24 and 2 at 2.58 to 2.65 Å) [2 more O at 3.16 to 3.23 Å]. Na16 has 8 O (3 at 2.36 to 2.38 and 5 at 2.67 to 2.99 Å) [1 more O at 3.48 Å]. Be1 to Be32 have 4 O at 1.57 to 1.71 Å [BeO₄ tetrahedron, angles 104 to 118°]. B1 to B32 have 3 O at 1.36 to 1.42 Å. O1, O3, O11, O12, O14, O17, O23, O38, O40, O41, O43, O47, O51, O59, O60, O62, O64, O81, O83 and O88 have 1 B at 1.37 to 1.39 Å and 2 Be at 1.62 to 1.69 Å. O2, O6, O8, O15, O16, O19, O35, O37, O46, O50, O52, O53, O56, O61, O80 and O84 have 1 B at 1.37 to 1.39 Å, 2 Be at 1.62 to 1.68 Å and 1 Na at 2.83 to 3.12 Å. O4, O5, O9, O20, O28, O32, O34, O48, O65, O72, O74, O77, O78 and O82 have 1 B at 1.36 to 1.37 Å, 1 Be at 1.57 to 1.61 Å and 2 Na at 2.28 to 2.58 Å. O7, O25, O26 and O55 have 1 B at 1.36 Å, 1 Be at 1.59 to 1.60 Å and 2 Na (1 at 2.23 to 2.26 and 1 at 2.83 to 3.08 Å). O10, O13, O39, O42, O44, O45, O57, O58, O79 and O85 to O87 have 1 B at 1.38 to 1.39 Å, 2 Be at 1.63 to 1.71 Å and 1 Na at 2.53 to 2.71 Å. O18, O22, O29, O30, O63, O66, O73 and O75 have 2 B at 1.40 to 1.42 Å (128 to 137° apart) and 1 Na at 2.20 to 2.33 Å. O21, O31, O36, O49, O54, O67 to O70 and O76 have 1 B at 1.36 to 1.37 Å, 1 Be at 1.59 to 1.61 Å and 2 Na (1 at 2.22 to 2.36 and 1 at 2.55 to 2.74 Å). O24, O27 and O71 have 1 B at 1.37 to 1.38 Å, 1 Be at 1.60 Å and 3 Na (1 at 2.32 to 2.35 and 2 at 2.65 to 2.84 Å). O33 has 1 B at 1.36 Å, 1 Be at 1.58 Å and 1 Na at 2.25 Å. The shortest Be–Be distance is 2.74 Å, Na–B 2.75 Å, Na–Be 2.91 Å and Na–Na 3.32 Å.", "DFT ends in this structure both from the starting structure and from a learned potential's guess.", "Formation energy: −2.407 eV per atom, from bcc Na (space group Im-3m), hcp Be (space group P6_3/mmc), α-rhombohedral B (space group R-3m) and O₂ molecules.", "Magnetism: no moments survive from a start with parallel spins.", "Band gap (revPBE+D3): 5.29 eV, direct, at Γ."]}, "run_times": {"this_calculation": ["The learned potential PET-MAD, first guess at the structure, which DFT may not use (168 atoms): 5.6 min on 4 vCPUs (AMD EPYC).", "revPBE+D3 single point, 3 runs (168 atoms): from 70 s (8 k-points, spin-polarised) to 2.8 min (30 k-points) on 16 vCPUs, summing to 5.9 min.", "revPBE+D3 relaxation, 2 runs (168 atoms): 58 s (6 k-points, 6 steps) and 76 s (8 k-points, 7 steps) on 16 vCPUs.", "revPBE+D3 single point with band energies, 2 runs (168 atoms, 8 k-points): 1.9 min (bands at 30 k-points) and 2.5 min (bands at 44 k-points) on 16 vCPUs (AMD EPYC).", "s-dftd3, D3 dispersion energies at several volumes (168 atoms): 2 s on 4 vCPUs (AMD EPYC).", "Together these used 3.7 vCPU-hours."]}}